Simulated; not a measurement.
{"formula": "HfTi2Pd4Sb4", "space_group": "I-42m", "property": "lattice thermal conductivity", "of": {"temperature_K": 300}, "method": {"name": "the phonons' Boltzmann equation with three-phonon, four-phonon and isotope scattering, and wave-like tunnelling between branches, on forces from r²SCAN", "program": "The DFT code, phono3py 4.13 and FourPhonon 1.3, with our own scripts for the force constants", "known_error": "In our test of r²SCAN near 300 K on 44 crystals that are bonded in three dimensions, it lay typically 13% above single crystals' measured values and 50% above polycrystals', and one in ten was off by a factor of 2."}, "notes": ["Hf and Ti are ordered here on sites with like surroundings, over which a real sample may mix them at random. The conductivity is the ordered model's. Scattering by disorder is left out, so the disordered alloy's may be several times lower, above all where it mixes unlike masses.", "The conductivity is a mean over directions, for the perfect lattice as it is at 0 K, whether or not that survives to this temperature.", "The force constants were fitted to the forces in 126 randomly displaced supercells, with Born charges found by perturbation theory with r²SCAN.", "The strongest bonds set the cubic forces' share, which says little of a loosely held atom.", "The carriers' medians are weighted by the heat that each mode carries, and that of the free path needn't be the product of the other two. These medians follow whichever modes still carry the heat, so more scattering can raise them.", "Branches are counted from the lowest at each wavevector.", "The phonons' mesh has 810 wavevectors, and a listed mode's share of the heat is that of all its equivalent wavevectors together. The modes nearest Γ also stand for the longer waves that the mesh misses, so their shares, and those of the lowest frequencies, depend on the mesh.", "Tunnelling between branches is in the conductivity, and is left out of the shares of the heat and of the medians.", "The grains' walls are taken to scatter every phonon. The values by axis within one grain include tunnelling.", "An element's sites are numbered in the order in which the structure lists them.", "Wavevectors q are in the reciprocal axes of the conventional cell.", "The values leave out spin–orbit coupling."], "caution": "The crystal's structure or ground state is in some doubt; see the notes after the results.", "structure": {"cell": {"a": 6.233, "c": 12.271}, "sites": [["Hf", "2a", 0, 0, 0], ["Ti", "4d", 0, 0.5, 0.25], ["Pd", "8i", 0.2405, 0.2405, 0.1317], ["Sb", "4c", 0, 0.5, 0], ["Sb", "4e", 0, 0, 0.2608]], "relaxed_in": "r²SCAN", "starting_structure": "a calculated one from the Open Quantum Materials Database"}, "values": {"conductivity_W_per_m_K": 8.3, "conductivity_by_axis_W_per_m_K": {"a": 8.2, "b": 8.2, "c": 8.6}, "isotopically_pure_conductivity_W_per_m_K": 8.4, "conductivity_in_100_nm_grains_W_per_m_K": 4.0, "conductivity_by_axis_within_one_100_nm_grain_W_per_m_K": {"a": 4.0, "b": 4.0, "c": 3.9}, "frequency_below_which_heat_is_carried_in_100_nm_grains_cm-1": {"50%": 54, "90%": 115}, "percent_of_heat_by_the_lowest_three_branches_in_100_nm_grains": 72, "lattice_thermal_diffusivity_mm2_per_s": 4.6, "isochoric_heat_capacity_MJ_per_m3_K": 1.82, "heat_carriers": {"median_free_path_nm": 120, "median_speed_km_per_s": 2.2, "median_lifetime_ps": 38, "percent_of_heat_capacity_that_carries_half_the_heat": 0.88}, "frequency_below_which_heat_is_carried_cm-1": {"50%": 40, "90%": 85}, "percent_of_heat_by_frequency_cm-1": {"0 to 20": 12, "20 to 40": 38, "40 to 60": 27, "60 to 80": 11, "80 to 100": 5, "100 to 120": 2, "over 120": 4}, "percent_of_heat_by_branch": {"1": 29, "2": 28, "3": 30, "4": 2, "5": 2, "6": 2, "7 to 33": 8}, "modes_that_carry_the_most_heat": [{"branch": 3, "at": "q = (1/9, 0, 1/5)", "equivalent_wavevectors": 8, "frequency_cm-1": 36, "speed_km_per_s": 4.4, "lifetime_ps": 79, "percent_of_heat": 5.0}, {"branch": 3, "at": "q = (1/9, 0, 0)", "equivalent_wavevectors": 4, "frequency_cm-1": 26, "speed_km_per_s": 4.3, "lifetime_ps": 120, "percent_of_heat": 4.5}, {"branch": 3, "at": "q = (0, 0, 1/5)", "equivalent_wavevectors": 2, "frequency_cm-1": 23, "speed_km_per_s": 4.2, "lifetime_ps": 210, "percent_of_heat": 3.2}, {"branch": 1, "at": "q = (1/9, 0, 0)", "equivalent_wavevectors": 4, "frequency_cm-1": 14, "speed_km_per_s": 2.4, "lifetime_ps": 270, "percent_of_heat": 3.1}, {"branch": 2, "at": "q = (1/9, 0, 0)", "equivalent_wavevectors": 4, "frequency_cm-1": 15, "speed_km_per_s": 2.5, "lifetime_ps": 210, "percent_of_heat": 2.7}, {"branch": 2, "at": "q = (1/9, 0, 1/5)", "equivalent_wavevectors": 8, "frequency_cm-1": 20, "speed_km_per_s": 2.5, "lifetime_ps": 130, "percent_of_heat": 2.6}, {"branch": 3, "at": "q = (1/9, 1/9, 1/5)", "equivalent_wavevectors": 8, "frequency_cm-1": 46, "speed_km_per_s": 4.4, "lifetime_ps": 42, "percent_of_heat": 2.3}, {"branch": 3, "at": "q = (1/9, 1/9, 0)", "equivalent_wavevectors": 4, "frequency_cm-1": 39, "speed_km_per_s": 4.4, "lifetime_ps": 64, "percent_of_heat": 2.0}], "heat_capacity_weighted_anharmonic_linewidth_percent_of_frequency": 0.56, "cubic_forces_at_classical_thermal_displacements_percent_of_harmonic": 16, "four_phonon_percent_of_heat_carrying_phonons_scattering": 4, "tunnelling_percent_of_conductivity": 1}, "ground_state": {"method": "r²SCAN", "program": "dft", "energy_above_hull_meV_per_atom": 5, "magnetic_order": "none"}, "notes_on_the_results": {"notes": ["The conductivity would be 4% higher without four-phonon scattering, and unchanged in the relaxation-time approximation.", "Our own correction for the longest sound waves, which phono3py's mesh samples poorly, gives 13% of the conductivity.", "By the fitted force constants, the lowest optical mode at Γ is 90 cm⁻¹, moving the atoms mostly perpendicular to c, with 61% of its kinetic energy on Sb (38% on Sb1 and 22% on Sb2) and 39% on Pd; and the lowest mode of the waves that double the cell, at q = (1/2, 0, 1/2), is 52 cm⁻¹, with 40% of its kinetic energy on Sb (21% on Sb1 and 19% on Sb2), 35% on Pd and 20% on Hf. A mode can be low because its atoms are heavy, so these shares needn't show which atom is held most loosely.", "A separate calculation of its harmonic spectrum, by frozen waves, found no imaginary mode at its own wavevectors.", "The remaining notes are on the crystal's structure and ground state.", "Without spin–orbit coupling, a narrow gap in r²SCAN of a compound of Sb, Te, Hg or Tl can be too wide as well as too narrow."]}, "run_times": {"this_property": ["Drawing of randomly displaced supercells: 1 s on 4 vCPUs (Intel Xeon).", "r²SCAN single point, 118 runs: from 8 s (33 atoms, 12 k-points) to 62 s (55 atoms, 12 k-points) on 16 vCPUs, summing to 52 min.", "r²SCAN single point, 12 runs (33 atoms, 9 k-points): 25 to 83 s each on 4 vCPUs, summing to 9.8 min.", "r²SCAN DFPT permittivity and Born charges with their ground state (11 atoms, 5×5×5 k-mesh, further k-points of its own for the field's response): 78 s on 16 vCPUs (Intel Xeon).", "phono3py and FourPhonon, phonon Boltzmann transport with three-phonon scattering and randomly sampled four-phonon processes, after a fit of force constants to given forces (11 atoms, 810 three-phonon q-points): 2.9 min on 16 vCPUs (Intel Xeon).", "Together these used 16 vCPU-hours."]}}